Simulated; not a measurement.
{"subject": "Diffusion of one Rh adatom at a close-packed step of Rh(100)", "series": ["Adatoms at a close-packed step of Rh(100), in which the adatom changes", "Rh adatoms at a close-packed step of metals' fcc (100) faces, in which the substrate's metal changes", "Metals' own adatoms at a close-packed step of metals' fcc (100) faces, in which the metal changes"], "substrate": "The cell has Rh₈₀ and one adatom, in 10.69 × 12.25 Å at 84°, and is 23.4 Å high. It was cut from the fcc crystal (a = 3.780 Å in PBEsol), with close-packed rows along x, and its lowest 40 atoms are held. The slab is the vicinal (9 1 1) face, whose straight steps have no kinks and lie only four or five rows apart. The clean slab was relaxed in each semilocal method, also from one random shake, which found nothing lower by over 0.02 eV. No other reconstruction was tried, whatever the real face does.", "method": {"PBEsol": "Plane-wave PAW in the DFT code, with a cutoff of 420 eV (the middle of a smooth one), 3 × 3 k-points centred on Γ, Gaussian smearing of 0.15 eV extrapolated to zero, and a dipole correction. Sites and saddles were run without spin, unless a test of each found a lower magnetic state. Each site and saddle is converged to 0.03 eV/Å on DFT's own forces, and each saddle's DFT curvature along its path is negative or nearly zero, unless a doubt says otherwise. Forces had an SCF tolerance of 1e-6 eV an atom, which is looser than the default. Each energy had the default, and the program's search for lower electronic states. In a magnetic slab that search keeps the order of the slab's moments.", "r²SCAN+rVV10": "Converged in the same way at its own lattice constant (+0.2%), with a cutoff of 450 eV. Its points began at PBEsol's, and it had no search of its own for other sites or paths.", "RPBE": "Converged in the same way at its own lattice constant (+1.9%), with a cutoff of 420 eV. Its points began at PBEsol's, and it had no search of its own for other sites or paths.", "search": "The learned potential PET-MAD-S v1.6.0, corrected to this case's 29 PBEsol points, proposed the structures. From 23 unlike places it found 4 sites and traced 6 paths between sites, and 1 exchange with one surface atom, of which DFT followed the lowest if it came within about 0.6 eV of the hops. Every energy here is DFT's, but which sites a saddle joins, and the stability of each point in other directions, rest on that corrected potential.", "left_out": "The energies have no zero-point or thermal part, and no spin–orbit coupling. The cell is neutral, and the surface has no defects but those named."}, "known_errors": ["Against 5 measured barriers along steps, r²SCAN+rVV10's median error is 35% (0.27 eV), and against 10 measured Ehrlich–Schwoebel barriers it is 0.15 eV (120% of their mean size), with 0.68 eV the worst. PBEsol's are 39% and 136%, and RPBE's 30% and 98%. Always guessing the median measured value would err by 18% and 0.05 eV (44%), so both miss our marks. It was noticed afterwards that one measured descent probably counts from a trap at the step's brink. Counted so, r²SCAN+rVV10's median error falls to 0.10 eV (85%), which still misses. Real steps have kinks, at which descent can be easier. On flat faces, mostly of metals, r²SCAN+rVV10's barriers have a median error of 26% against 87 measurements, which misses our mark of 20%.", "Against 26 measured adsorption energies of metal atoms, nearly all on metals, r²SCAN+rVV10's median error is 26% (0.53 eV; always guessing the measured median gives 15%), and it binds too strongly in 21. That misses our mark of 10%.", "A harder search from other starts, begun on another potential, was made for 7 random cases of this sort (1 slower one had not ended, and may do worse). It changed none of 27 barriers by over 0.03 eV, and 1 more had a value in only one of the searches. Rearranged structures are only met by chance, and it met one over 0.1 eV below the usual search's lowest in none of those cases.", "In 4 random cases at steps, one more layer with a finer k-mesh and more vacuum changed barriers by a mean of 0.02 eV (4% of their mean size) and at most 0.05 eV, and adsorption energies by a mean of 0.01 eV (1% or less of their mean size) and at most 0.01 eV. It changed one case's Ehrlich–Schwoebel barriers by more, from +0.09 to -0.06 eV by a hop, and from -0.07 to -0.16 by exchange. Wider terraces weren't tried. "], "meanings": "An adsorption energy is from the clean slab and the free atom, and is negative where the atom binds. The terrace's hop runs along the step, between the first and second rows behind the edge's own. A barrier for descending counts from the lowest site at the brink, or from the terrace's if the brink has none. An Ehrlich–Schwoebel barrier is the descent's saddle less that of the terrace's hop. In an exchange the adatom takes the place of an atom of the edge, and pushes it out to the step's foot. Exchange on the terrace and along the foot isn't covered, though on some (100) faces it is the terrace's easier move.", "doubts": ["Some of these results are doubtful; see the notes after them."], "energies_eV": {"barrier for hopping on the terrace": {"PBEsol": 1.055, "r²SCAN+rVV10": 0.971, "RPBE": 0.913}, "barrier for hopping along the step's foot": {"PBEsol": 0.806, "r²SCAN+rVV10": 0.764, "RPBE": 0.691}, "barrier for descending by a hop": {"PBEsol": 1.457, "r²SCAN+rVV10": 1.359, "RPBE": 1.2}, "Ehrlich–Schwoebel barrier, by a hop": {"PBEsol": 0.468, "r²SCAN+rVV10": 0.501, "RPBE": 0.348}, "barrier for descending by exchange": {"PBEsol": 1.172, "r²SCAN+rVV10": 1.03, "RPBE": 1.019}, "Ehrlich–Schwoebel barrier, by exchange": {"PBEsol": 0.183, "r²SCAN+rVV10": 0.172, "RPBE": 0.167}, "energy at the step's foot, from the terrace": {"PBEsol": -0.486, "r²SCAN+rVV10": -0.401, "RPBE": -0.336}, "adsorption energy at the step's foot": {"PBEsol": -6.296, "r²SCAN+rVV10": -5.45, "RPBE": -4.719}}, "agreement_between_methods": ["The barrier for hopping along the step's foot spans 0.115 eV among these 3 methods, or 15% of their mean size.", "The adsorption energy at the step's foot spans 1.577 eV among these 3 methods, or 29% of their mean size.", "Of descent by a hop and descent by exchange, descent by exchange is lower in PBEsol, r²SCAN+rVV10 and RPBE.", "They agree on the sign of each energy that more than one of them gives."], "rates_per_second": {"about": "At 25, 100, 250 and 400 °C, for crossing one copy of that saddle from the site that its barrier counts from, by transition-state theory with no tunnelling or recrossing. Every method takes PBEsol's prefactors, which treat the adatom alone, on a held slab, as a quantum harmonic oscillator. The prefactors haven't been checked against measurements, and an error of 0.1 eV in a barrier changes a rate 49-fold at 25 °C and 5.6-fold at 400 °C.", "hopping on the terrace": {"prefactor": "2.7e12, 2.7e12, 2.7e12, 2.7e12 (from vibrations of 3.5, 3.5 and 5.5 THz at the site, and 4.4 and 5.8 THz across the saddle)", "PBEsol": "3.9e-6, 1.5e-2, 1.8e2, 3.4e4", "r²SCAN+rVV10": "1.0e-4, 2.0e-1, 1.2e3, 1.4e5", "RPBE": "9.8e-4, 1.2e0, 4.3e3, 3.9e5", "fastest_over_slowest": "2.5e2, 83, 23, 12"}, "hopping along the step's foot": {"prefactor": "5.1e12, 5.0e12, 5.0e12, 5.0e12 (from vibrations of 3.7, 3.9 and 5.5 THz at the site, and 2.8 and 5.8 THz across the saddle)", "PBEsol": "1.2e-1, 6.5e1, 8.6e4, 4.6e6", "r²SCAN+rVV10": "6.2e-1, 2.4e2, 2.2e5, 9.5e6", "RPBE": "1.1e1, 2.3e3, 1.1e6, 3.3e7", "fastest_over_slowest": "88, 36, 13, 7.3"}, "descending by a hop": {"prefactor": "3.0e12, 3.0e12, 3.0e12, 3.0e12 (from vibrations of 3.3, 3.6 and 5.5 THz at the site, and 3.7 and 5.9 THz across the saddle)", "PBEsol": "7.1e-13, 6.3e-8, 2.8e-2, 3.7e1", "r²SCAN+rVV10": "3.2e-11, 1.3e-6, 2.4e-1, 2.0e2", "RPBE": "1.6e-8, 1.9e-4, 8.3e0, 3.1e3", "fastest_over_slowest": "2.2e4, 3.0e3, 3.0e2, 84"}, "descending by exchange": {"prefactor": "2.7e12, 2.7e12, 2.7e12, 2.7e12 (assumed to be that for hopping on the terrace, so these rates may be tenfold off or more)", "PBEsol": "4.1e-8, 3.9e-4, 1.4e1, 4.5e3", "r²SCAN+rVV10": "1.0e-5, 3.3e-2, 3.2e2, 5.2e4", "RPBE": "1.6e-5, 4.6e-2, 4.1e2, 6.2e4", "fastest_over_slowest": "3.9e2, 1.2e2, 30, 14"}}, "sites_and_saddles_in_PBEsol": {"terrace site": {"nearest_neighbours_A": "2 Rh at 2.50, 2 Rh at 2.51", "distance_beyond_the_edge's_row_A": -3.93, "height_over_the_edge's_row_A": 1.72, "most_displaced_atom_of_the_slab": "Rh, by 0.06 Å", "adatom's_Bader_charge_e": -0.01, "adatom's_Hirshfeld_moment_muB": 0.0, "change_in_the_work_function_eV": -0.24, "atoms_around_the_adatom_A": "Rh 0.00 0.00 0.00; Rh -1.36 1.55 -1.40; Rh 1.36 1.55 -1.40; Rh 1.35 -1.11 -1.79; Rh -1.35 -1.11 -1.80; Rh 0.00 0.49 -3.43"}, "saddle on the terrace": {"energy_over_the_terrace_site_eV": 1.055, "nearest_neighbours_A": "2 Rh at 2.32", "distance_beyond_the_edge's_row_A": -3.96, "height_over_the_edge's_row_A": 1.83, "most_displaced_atom_of_the_slab": "Rh, by 0.20 Å", "adatom's_Bader_charge_e": 0.0, "adatom's_Hirshfeld_moment_muB": 0.0, "change_in_the_work_function_eV": -0.24, "adatom's_rough_share_of_the_motion_along_the_path": 0.96, "atoms_around_the_adatom_A": "Rh 0.00 0.00 0.00; Rh 0.00 -1.23 -1.97; Rh 0.00 1.78 -1.50; Rh -2.66 -1.05 -1.91; Rh 2.66 -1.06 -1.91; Rh 2.67 1.60 -1.53; Rh -2.67 1.60 -1.53; Rh 1.33 0.52 -3.51; Rh -1.33 0.53 -3.51"}, "site at the brink": {"energy_over_the_terrace_site_eV": 0.065, "nearest_neighbours_A": "2 Rh at 2.50, 2 Rh at 2.52", "distance_beyond_the_edge's_row_A": -1.3, "height_over_the_edge's_row_A": 1.7, "most_displaced_atom_of_the_slab": "Rh, by 0.06 Å", "adatom's_Bader_charge_e": -0.03, "adatom's_Hirshfeld_moment_muB": 0.0, "change_in_the_work_function_eV": -0.24, "atoms_around_the_adatom_A": "Rh 0.00 0.00 0.00; Rh 1.36 -1.08 -1.80; Rh -1.36 -1.08 -1.80; Rh -1.36 1.54 -1.46; Rh 1.36 1.55 -1.46; Rh 0.00 0.52 -3.44"}, "saddle of the descent by a hop": {"energy_over_the_terrace_site_eV": 1.523, "nearest_neighbours_A": "2 Rh at 2.34", "distance_beyond_the_edge's_row_A": 0.86, "height_over_the_edge's_row_A": 1.7, "most_displaced_atom_of_the_slab": "Rh, by 0.12 Å", "adatom's_Bader_charge_e": 0.0, "adatom's_Hirshfeld_moment_muB": 0.0, "change_in_the_work_function_eV": -0.3, "adatom's_rough_share_of_the_motion_along_the_path": 0.97, "atoms_around_the_adatom_A": "Rh 0.00 0.00 0.00; Rh 1.44 -0.55 -1.76; Rh -1.44 -0.55 -1.76; Rh 0.00 1.08 -3.25; Rh 1.35 -3.16 -2.17; Rh -1.35 -3.16 -2.17; Rh 0.00 -1.60 -3.77"}, "saddle of the descent by exchange": {"energy_over_the_terrace_site_eV": 1.237, "nearest_neighbours_A": "1 Rh at 2.35, 1 Rh at 2.37, 1 Rh at 2.44, 1 Rh at 2.79", "distance_beyond_the_edge's_row_A": -0.84, "height_over_the_edge's_row_A": 1.2, "most_displaced_atom_of_the_slab": "Rh, by 1.12 Å, with its neighbours 1 Rh at 2.35, 1 Rh at 2.44, 1 Rh at 2.56, 1 Rh at 2.60 Å", "adatom's_Bader_charge_e": -0.02, "adatom's_Hirshfeld_moment_muB": 0.0, "change_in_the_work_function_eV": -0.1, "adatom's_rough_share_of_the_motion_along_the_path": 0.47, "atoms_around_the_adatom_A": "Rh 0.00 0.00 0.00; Rh -1.08 2.00 -0.59; Rh -0.87 -1.70 -1.41; Rh 1.96 1.03 -1.03; Rh 1.83 -1.59 -1.38; Rh 0.49 0.00 -2.98; Rh -2.16 0.01 -2.98; Rh 0.49 2.66 -2.50; Rh -3.47 1.08 -1.04; Rh -3.51 -1.58 -1.41"}, "site at the step's foot": {"energy_over_the_terrace_site_eV": -0.486, "nearest_neighbours_A": "2 Rh at 2.51, 2 Rh at 2.56, 1 Rh at 2.65", "distance_beyond_the_edge's_row_A": 2.68, "height_over_the_edge's_row_A": -0.06, "most_displaced_atom_of_the_slab": "Rh, by 0.06 Å", "adatom's_Bader_charge_e": 0.0, "adatom's_Hirshfeld_moment_muB": 0.0, "change_in_the_work_function_eV": -0.09, "atoms_around_the_adatom_A": "Rh 0.00 0.00 0.00; Rh 1.37 -1.02 -1.84; Rh -1.37 -1.02 -1.84; Rh 1.35 1.61 -1.46; Rh -1.35 1.61 -1.46; Rh 0.00 -2.63 -0.34; Rh 0.00 0.58 -3.52; Rh 2.68 -2.66 -0.33; Rh -2.68 -2.67 -0.33"}, "saddle along the step's foot": {"energy_over_the_terrace_site_eV": 0.32, "nearest_neighbours_A": "1 Rh at 2.40, 1 Rh at 2.60, 1 Rh at 2.61, 1 Rh at 2.63", "distance_beyond_the_edge's_row_A": 2.35, "height_over_the_edge's_row_A": 0.28, "most_displaced_atom_of_the_slab": "Rh, by 0.20 Å", "adatom's_Bader_charge_e": 0.0, "adatom's_Hirshfeld_moment_muB": 0.0, "change_in_the_work_function_eV": -0.1, "adatom's_rough_share_of_the_motion_along_the_path": 0.94, "atoms_around_the_adatom_A": "Rh 0.00 0.00 0.00; Rh -0.03 -0.67 -2.30; Rh -0.03 1.95 -1.72; Rh 1.29 -2.19 -0.62; Rh -1.34 -2.18 -0.61; Rh 2.67 -0.60 -2.12; Rh -2.72 -0.61 -2.13; Rh 2.65 2.00 -1.78; Rh -2.70 2.00 -1.78; Rh 1.32 0.97 -3.81; Rh -1.38 0.98 -3.82"}}, "clean_surface": {"work_function_eV": {"PBEsol": 5.1, "r²SCAN+rVV10": 5.05, "RPBE": 4.79}, "largest_Hirshfeld_moment_of_an_atom_muB": {"PBEsol": 0.0, "r²SCAN+rVV10": 0.63, "RPBE": 0.0}}, "free_atom": {"moment_muB": {"PBEsol": 3.0, "r²SCAN+rVV10": 3.0, "RPBE": 3.0}}, "notes_on_the_results": {"doubts": ["For the terrace site, saddle on the terrace, site at the brink, saddle of the descent by a hop, site at the step's foot, saddle along the step's foot and clean slab, the program warned in r²SCAN+rVV10 that it couldn't confirm the electronic state as the lowest.", "The clean slab is magnetic in r²SCAN+rVV10 (up to 0.63 μB on an atom), but not in PBEsol and RPBE. That magnetism may be an error of the functional, which its values then carry."]}, "run_times": ["r²SCAN+rVV10 relaxation of a bulk metal in the DFT code (1 atoms): 9 s on 8 vCPUs (AMD EPYC).", "r²SCAN+rVV10 relaxation of a clean slab (80 atoms): 2,379 s on 16 vCPUs (AMD EPYC).", "PBEsol relaxation of a bulk metal in the DFT code (1 atoms): 8 s on 8 vCPUs (AMD EPYC).", "PBEsol relaxation of a clean slab, 2 runs (80 atoms): 96 to 329 s each on 16 vCPUs (AMD EPYC).", "search for sites and paths on the learned potential PET-MAD-S v1.6.0 (81 atoms): 336 s on 8 vCPUs (Intel Xeon).", "PBEsol single points that steer the search in the DFT code, 6 runs (81 atoms): 71 to 224 s each on 16 vCPUs (AMD EPYC).", "search for sites and paths on the learned potential PET-MAD-S v1.6.0, corrected to the DFT points so far, 5 runs (81 atoms): 103 to 494 s each on 8 vCPUs (AMD EPYC, Intel Xeon).", "PBEsol points that settle a minimum, and its search for lower states, in the DFT code, 3 runs (81 atoms): 271 to 300 s each on 16 vCPUs (AMD EPYC).", "PBEsol points that settle a saddle, and its search for lower states, in the DFT code, 4 runs (81 atoms): 355 to 372 s each on 16 vCPUs (AMD EPYC).", "PBEsol single point of a clean slab, with the search for lower states, in the DFT code (80 atoms): 294 s on 16 vCPUs (AMD EPYC).", "PBEsol states of a free atom in the DFT code (1 atoms): 15 s on 8 vCPUs (AMD EPYC).", "PBEsol single points for the adatom's vibrations in the DFT code, 6 runs (81 atoms): 135 to 168 s each on 16 vCPUs (AMD EPYC).", "r²SCAN+rVV10 single point of a clean slab, with the search for lower states, in the DFT code (80 atoms): 3,438 s on 16 vCPUs (AMD EPYC).", "r²SCAN+rVV10 states of a free atom in the DFT code (1 atoms): 35 s on 8 vCPUs (AMD EPYC).", "r²SCAN+rVV10 points that settle a minimum, and its search for lower states, in the DFT code, 3 runs (81 atoms): 2,261 to 5,531 s each on 16 vCPUs (AMD EPYC).", "r²SCAN+rVV10 points that settle a saddle, and its search for lower states, in the DFT code, 4 runs (81 atoms): 1,322 to 3,231 s each on 16 vCPUs (AMD EPYC).", "RPBE relaxation of a bulk metal in the DFT code (1 atoms): 8 s on 8 vCPUs (AMD EPYC).", "RPBE relaxation of a clean slab, 2 runs (80 atoms): 199 to 441 s each on 16 vCPUs (AMD EPYC).", "RPBE single point of a clean slab, with the search for lower states, in the DFT code (80 atoms): 369 s on 16 vCPUs (AMD EPYC).", "RPBE states of a free atom in the DFT code (1 atoms): 13 s on 8 vCPUs (AMD EPYC).", "RPBE points that settle a minimum, and its search for lower states, in the DFT code, 3 runs (81 atoms): 351 to 405 s each on 16 vCPUs (AMD EPYC).", "RPBE points that settle a saddle, and its search for lower states, in the DFT code, 4 runs (81 atoms): 410 to 853 s each on 16 vCPUs (AMD EPYC)."]}